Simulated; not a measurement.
{"title": "Dissociative adsorption, on bare monoclinic HfO₂(-111): Ti(OiPr)₄ dissociates at its bond to OiPr", "sort": "dissociative adsorption", "process": "Steps of this sort occur in chemical vapour and atomic layer deposition. These molecules and this surface are one of many combinations that were calculated for comparison, and need not be a working process.", "equation": "Ti(OiPr)₄ → Ti(OiPr)₃* + OiPr*", "notation": "A star marks what is bound to the surface. OiPr is isopropoxo.", "surface": "bare monoclinic HfO₂(-111)", "molecules": ["Ti(OiPr)₄, tetraisopropoxotitanium (TTIP)"], "series": [{"series": "on several surfaces: Ti(OiPr)₄ dissociates at its bond to OiPr", "what_changes": "the surface", "here": "bare monoclinic HfO₂(-111)"}, {"series": "on bare monoclinic HfO₂(-111): TiL₄ dissociates at its bond to L", "what_changes": "the ligand L", "here": "OiPr"}], "method": {"slab": "The slab was cut from the bulk crystal, with 3 trilayers, of which the lowest is held. Its back is bare and relaxed. The cell has r²SCAN+rVV10's own lattice constants. For this record DFT relaxed all but the 36 held atoms of the slab's 108 (Hf₃₆O₇₂), in a periodic cell of 11.87 by 12.09 Å at 114° (1.31 nm²) that is 30 Å high.", "dft": "Plane-wave PAW DFT in our DFT code, with a cutoff of 540 eV (around which the plane waves fade out), the Γ point alone, Gaussian smearing of 0.01 eV and a dipole correction. Each gas is one molecule in a box, at the same cutoff. Structures were converged on r²SCAN+rVV10's own forces, to 0.03 eV/Å unless a doubt says otherwise, by our optimiser, in which a learned potential only chooses the next point. Each energy is then a single point with a search for lower electronic states, magnetic ones included. The values in HSE06-D3(BJ), rev-vdW-DF2, RPBE and ωB97M-V are such single points on r²SCAN+rVV10's structures, and not those methods' own minima or saddles. RPBE has no dispersion term, so can put a state that dispersion binds, as it does a large adsorbed molecule, far too high.", "search": "Paths were searched with the potential PET-MAD (PET-MAD-S 1.6, learned from r²SCAN without spin), with D3(BJ) added. From 16 choices of reacting atoms it relaxed 224 poses with the bonds half made, tried to climb from 38 of them to saddles, and drove the bonds from 20 other starts, and found 15 paths, repeats included. The choices were of these sorts: with the molecule's Ti brought to an O atom bonded to two Hf, and its O to a Hf atom bonded to six O, across the bond between those; with the molecule's Ti brought to an O atom bonded to two Hf, and its O to a Hf atom bonded to six O; with the molecule's Ti brought to an O atom bonded to three Hf, and its O to a Hf atom bonded to six O, across the bond between those; with the molecule's Ti brought to an O atom bonded to three Hf, and its O to a Hf atom bonded to six O; with the molecule's Ti brought to an O atom bonded to four Hf, and its O to a Hf atom bonded to six O; with the molecule's Ti brought to an O atom bonded to four Hf, and its O to a Hf atom bonded to six O, across the bond between those. A second learned potential made 191 further searches for saddles and relaxed 200 poses of the adsorbed gas. One of the lowest paths was then tried in DFT. A lower path, or another reaction altogether, may exist. Any barrier between the gas and the path's start wasn't searched for in DFT.", "warnings": "The optimiser's points go through the program's interface for dynamics, which can warn of a trajectory's energy whenever the search jumps to an unrelated structure. A real change of electronic state at a given structure shows against its single point, and is then listed as a doubt."}, "known_errors": ["This sort of step missed our check against measurements. Against 2 measured activation energies of water's and methanol's sticking on Si(001), with zero-point terms added, r²SCAN+rVV10 was off by 0.45 eV on average (123% of their mean size), and too low in each. On the same structures the error was 0.27 eV (74%) in HSE06-D3(BJ), 0.33 eV (92%) in rev-vdW-DF2, 0.15 eV (40%) in RPBE. An apparent activation energy of sticking is only a rough measure of the saddle's energy from the gas. No precursor was checked.", "In 97 random steps of this kind, searched with one potential, a second search with twice the tries found a path more than 0.1 eV lower, or one with no barrier, in 16, where barriers averaged 0.9 eV. Three slower ones hadn't ended, and neither search can find a mechanism that wasn't among its routes.", "On our structures, mostly of non-metals, VASP's single points repeated 133 of r²SCAN+rVV10's barriers to 0.008 eV on average (1% of their mean size), and 159 reaction energies to 0.012 eV (1%). A finer k-mesh moved such values by under 0.01 eV on average (under 1%), and by 0.17 eV at most.", "Energies are electronic ones, extrapolated to no smearing, with no zero-point, thermal or entropy terms and no spin–orbit coupling. They hold for this slab and coverage, and the slab's size wasn't varied for this case."], "reacting_bonds": {"site_and_mechanism": "with the molecule's Ti brought to an O atom bonded to three Hf, and its O to a Hf atom bonded to six O", "bonds_to_form": ["Ti109–O87", "O124–Hf98"], "bonds_to_break": ["Ti109–O124"]}, "outcome": "No barrier was found along this path. DFT followed it downhill to the reacted state. It starts 0.64 eV below the reactants apart, with the gas's nearest atom 2.8 Å from one of the surface's. That took a rough scan of the bonds' lengths out of a shallow minimum, which rose by no more than 0.04 eV. The gas can also stay whole, as the adsorbed complex, and the barrier from that is unknown.", "values": [{"quantity": "barrier from the path's start to its end", "definition": "No saddle was found, in r²SCAN+rVV10. The other methods didn't test that.", "eV": {"r²SCAN+rVV10": 0.0}}, {"quantity": "adsorption energy", "definition": "The energy of the adsorbed complex less that of the reactants apart. It's negative where the gas binds, before it reacts. Only places near the reacting sites were searched.", "eV": {"r²SCAN+rVV10": -4.03, "HSE06-D3(BJ)": -4.17, "rev-vdW-DF2": -3.31, "RPBE": -0.23, "ωB97M-V": -4.18}, "agreement": "The slab's 4 methods with dispersion agree on the sign, and span 0.87 eV, or 22% of r²SCAN+rVV10's value. RPBE, without dispersion, has the same sign as r²SCAN+rVV10."}, {"quantity": "reaction energy", "definition": "The energy of the path's end less that of the reactants apart. It's negative where the step releases energy. The product is the minimum in which this path ends, and may not be the lowest.", "eV": {"r²SCAN+rVV10": -3.95, "HSE06-D3(BJ)": -4.14, "rev-vdW-DF2": -3.22, "RPBE": -0.05, "ωB97M-V": -4.15}, "agreement": "The slab's 4 methods with dispersion agree on the sign, and span 0.93 eV, or 24% of r²SCAN+rVV10's value. RPBE, without dispersion, has the same sign as r²SCAN+rVV10."}, {"quantity": "reaction energy to the lowest product found", "definition": "The same equation's energy, to the lowest product of a separate search over sites and conformers, which a learned potential proposed and DFT relaxed. No path to that product was calculated. This case's series take this value. Its route or site, before it relaxed: with the molecule's Ti brought to an O atom bonded to three Hf, and its O to a Hf atom bonded to six O. In it O87 is bonded to Ti109, Hf84, Hf91 and Hf89; Hf98 is bonded to O113, O95, O74, O104, O77, O101 and O108; Ti109 is bonded to O135, O108, O124, O146 and O87; O113 is bonded to C111 and Hf98. It's the lower of the two in r²SCAN+rVV10, but in RPBE the product of the plain reaction energy lies lower.", "eV": {"r²SCAN+rVV10": -4.0, "HSE06-D3(BJ)": -4.2, "rev-vdW-DF2": -3.26, "RPBE": -0.02, "ωB97M-V": -4.21}, "agreement": "The slab's 4 methods with dispersion agree on the sign, and span 0.95 eV, or 24% of r²SCAN+rVV10's value."}], "states": {"about": "All of these are r²SCAN+rVV10's, unless a key names another method. An atom's number is its place in the cell, and a bonded neighbour is any atom within about 1.3 times the sum of the covalent radii, which at a saddle can be a mere contact. Energies count from the surface before the step, with any arriving gas far away. Stiff vibrations are the harmonic ones above 1300 cm⁻¹, of the atoms around the reacting bonds alone. A slab's gap and edges are those of the whole thin slab at its k-points, surface states and underside included, so they aren't the material's own. Where a molecule has no bound empty level, its LUMO is a state of its box. The dipole is the whole cell's, and is positive where its positive end is on top.", "in_order": [{"state": "the surface before the step", "is": "a minimum", "bonded_neighbours_Å": {"O87": "Hf84 2.07, Hf91 2.10, Hf89 2.13", "Hf98": "O108 1.97, O74 1.99, O95 2.11, O77 2.24, O101 2.25, O104 2.26"}, "bader_charges_e": {"O87": -1.36, "Hf98": 2.69}, "gap_eV": {"r²SCAN+rVV10": 4.56, "HSE06-D3(BJ)": 5.67}, "band_edges_from_the_vacuum_eV": {"r²SCAN+rVV10": {"highest_filled": -6.86, "lowest_empty": -2.3}, "HSE06-D3(BJ)": {"highest_filled": -7.54, "lowest_empty": -1.87}}, "dipole_e_Å": 0.0}, {"state": "the arriving gas", "is": "a molecule of TiC₁₂H₂₈O₄", "lengths_Å": {"Ti109–O124": 1.8}, "stiff_vibrations_per_cm": [1306, 1348, 2973], "bonded_neighbours_Å": {"Ti109": "O113 1.80, O124 1.80, O135 1.81, O146 1.81", "O124": "C122 1.41, Ti109 1.80"}, "bader_charges_e": {"Ti109": 2.26, "O124": -1.17}, "homo_lumo_gap_eV": {"r²SCAN+rVV10": 4.69, "HSE06-D3(BJ)": 5.96}}, {"state": "the adsorbed complex", "is": "a minimum off the path, the lowest that was found with the gas whole, which may lie at another site", "energy_eV": -4.03, "lengths_Å": {"Ti109–O124": 1.87, "Ti109–O101": 1.95, "O146–Hf88": 2.22}, "stiff_vibrations_per_cm": [1391, 3003], "bonded_neighbours_Å": {"Hf88": "O96 2.03, O86 2.12, O77 2.12, O79 2.13, O67 2.17, O101 2.20, O146 2.22", "O101": "Ti109 1.95, Hf88 2.20, Hf91 2.25, Hf98 2.33", "Ti109": "O135 1.80, O124 1.87, O146 1.94, O113 1.95, O101 1.95", "O124": "C122 1.45, Ti109 1.87, Hf98 2.28", "O146": "C144 1.45, Ti109 1.94, Hf88 2.22"}, "bader_charges_e": {"Hf88": 2.72, "O101": -1.33, "Ti109": 2.3, "O124": -1.18, "O146": -1.21, "sum over the atoms from the gas": -0.04}, "gap_eV": {"r²SCAN+rVV10": 3.13, "HSE06-D3(BJ)": 4.33}, "dipole_e_Å": 1.14, "other_bonds_since_the_reactants": "Hf88–O146, Hf91–O113 and O101–Ti109 formed"}, {"state": "the path's start", "is": "no minimum, but the point from which DFT's free relaxation began, as the potential's search placed it", "energy_eV": -0.64, "lengths_Å": {"Ti109–O87": 5.35, "O124–Hf98": 4.67, "Ti109–O124": 1.79}}, {"state": "the path's end", "is": "a minimum", "energy_eV": -3.95, "lengths_Å": {"Ti109–O87": 2.13, "O124–Hf98": 2.0, "Ti109–O124": 3.49}, "stiff_vibrations_per_cm": [1316, 1361, 2985], "bonded_neighbours_Å": {"O87": "Ti109 2.13, Hf84 2.14, Hf91 2.17, Hf89 2.19", "Hf98": "O124 2.00, O95 2.12, O104 2.18, O74 2.21, O77 2.22, O101 2.23, O108 2.29", "Ti109": "O135 1.78, O108 1.84, O146 1.88, O113 1.96, O87 2.13", "O124": "C122 1.41, Hf98 2.00"}, "bader_charges_e": {"O87": -1.36, "Hf98": 2.75, "Ti109": 2.28, "O124": -1.22, "sum over the atoms from the gas": -0.12}, "gap_eV": {"r²SCAN+rVV10": 3.09, "HSE06-D3(BJ)": 4.27}, "dipole_e_Å": 0.71, "other_bonds_since_the_reactants": "Hf89–O113, Hf91–O146 and O108–Ti109 formed"}]}, "structures": {"about": "Positions in Å of the reacting groups and the atoms that hold them, with the vacuum along +z. The slab is periodic in its plane, so two bonded atoms may be printed a cell apart. The minima and saddles are r²SCAN+rVV10's.", "the path's start": "O74 6.00 6.39 12.29; O77 3.21 7.25 12.63; Hf84 7.67 5.46 13.36; O87 6.48 3.79 13.64; Hf89 7.61 2.00 13.34; Hf91 4.46 3.22 13.64; O95 6.35 8.83 13.84; Hf98 5.07 7.14 13.88; O101 3.86 5.28 14.23; O104 3.93 9.04 14.34; O108 6.60 6.28 14.79; Ti109 5.74 4.08 18.93; C110 9.18 5.70 20.59; C111 8.19 5.81 19.43; C112 8.89 5.93 18.09; O113 7.36 4.66 19.44; H114 8.65 5.62 21.54; H115 9.80 4.81 20.46; H116 9.82 6.58 20.63; H117 7.56 6.69 19.60; H118 9.50 5.04 17.91; H119 8.16 6.01 17.28; H120 9.53 6.81 18.06; C121 2.52 6.05 18.26; C122 3.94 6.51 18.02; C123 4.32 7.69 18.90; O124 4.83 5.45 18.23; H125 2.28 5.20 17.61; H126 2.40 5.73 19.30; H127 1.81 6.86 18.06; H128 4.05 6.81 16.96; H129 5.34 8.01 18.70; H130 3.65 8.54 18.72; H131 4.25 7.41 19.95; C132 4.96 4.95 22.32; C133 5.03 3.50 21.84; C134 6.30 2.80 22.32; O135 4.95 3.45 20.43; H136 4.98 5.00 23.41; H137 5.82 5.50 21.94; H138 4.05 5.42 21.96; H139 4.16 2.96 22.23; H140 7.17 3.31 21.91; H141 6.31 1.77 21.99; H142 6.36 2.82 23.41; C143 5.44 0.51 18.51; C144 6.34 1.40 17.66; C145 7.79 1.34 18.11; O146 5.87 2.74 17.70; H147 5.77 -0.53 18.47; H148 4.41 0.57 18.16; H149 5.46 0.85 19.55; H150 6.28 1.07 16.62; H151 8.18 0.33 18.01; H152 8.41 2.02 17.52; H153 7.88 1.64 19.16", "the path's end": "O74 6.03 6.32 12.35; O77 3.22 7.27 12.66; Hf84 7.76 5.43 13.14; O87 6.45 3.83 13.68; Hf89 7.63 2.00 13.48; Hf91 4.38 3.18 13.68; O95 6.39 8.73 13.90; Hf98 4.94 7.19 14.06; O101 3.86 5.24 14.10; O104 3.92 9.11 14.24; O108 6.71 6.00 14.88; Ti109 6.51 4.38 15.74; C110 7.98 0.71 16.71; C111 8.19 2.21 16.79; C112 9.63 2.60 17.10; O113 7.75 2.86 15.57; H114 7.00 0.45 16.30; H115 8.74 0.23 16.10; H116 8.05 0.27 17.71; H117 7.55 2.60 17.59; H118 10.33 2.13 16.40; H119 9.74 3.68 17.07; H120 9.90 2.26 18.10; C121 3.59 7.67 18.21; C122 4.20 8.23 16.94; C123 5.45 9.04 17.25; O124 4.47 7.20 16.01; H125 2.67 7.12 18.00; H126 4.29 6.99 18.71; H127 3.36 8.48 18.91; H128 3.46 8.91 16.49; H129 5.89 9.46 16.34; H130 5.24 9.85 17.94; H131 6.21 8.39 17.70; C132 8.49 6.68 17.64; C133 7.44 5.82 18.32; C134 7.97 5.10 19.55; O135 6.95 4.86 17.40; H136 8.82 7.48 18.32; H137 9.35 6.08 17.37; H138 8.08 7.13 16.74; H139 6.58 6.44 18.60; H140 8.82 4.48 19.29; H141 7.19 4.47 19.99; H142 8.29 5.83 20.30; C143 3.69 4.28 17.77; C144 3.92 3.09 16.87; C145 4.40 1.85 17.58; O146 4.89 3.44 15.84; H147 2.84 4.08 18.42; H148 3.49 5.16 17.18; H149 4.57 4.47 18.39; H150 3.00 2.86 16.33; H151 3.64 1.51 18.29; H152 4.61 1.04 16.88; H153 5.32 2.06 18.14"}, "run_times": ["search for the step's paths with the learned potential PET-MAD and D3(BJ) (153 atoms): 11,530 s on 16 vCPUs (AMD EPYC).", "first guesses at the step's saddles with the learned potential PET-MAD and D3(BJ) (153 atoms): 924 s on 16 vCPUs (AMD EPYC).", "searches for saddles and their ends with a learned potential, and not DFT, 3 runs (153 atoms): 51 to 526 s each on one shared H100.", "turning groups about their bonds, with no energies: 7 s on 4 vCPUs (AMD EPYC).", "relaxations with a learned potential, and not DFT, 2 runs (153 atoms): 74 to 106 s each on one shared H100.", "checks of the proposed structures with the learned potential PET-MAD and D3(BJ), 2 runs (153 atoms): 45 to 584 s each on 8 vCPUs (Intel Xeon).", "r²SCAN+rVV10 relaxation in our DFT code, with the learned potential PET-MAD choosing the steps, 9 runs (108 to 153 atoms): 88 to 642 s each on 16 vCPUs (AMD EPYC, Intel Xeon).", "r²SCAN+rVV10 single point in our DFT code, with a search for lower electronic states, 11 runs (108 to 153 atoms): 108 to 317 s each on 16 vCPUs (AMD EPYC, AMD EPYC 9755, Intel Xeon, Intel Xeon 6975P-C).", "r²SCAN+rVV10 relaxation of a molecule in our DFT code, with the learned potential PET-MAD choosing the steps (45 atoms): 53 s on 16 vCPUs (AMD EPYC).", "r²SCAN+rVV10 single point of a molecule in our DFT code, with a search for lower electronic states (45 atoms): 74 s on 16 vCPUs (AMD EPYC).", "r²SCAN+rVV10 search for saddles and their ends in our DFT code, with the learned potential PET-MAD choosing the steps (153 atoms): 3,213 s on 16 vCPUs (Intel Xeon).", "search for the lowest product with the learned potential PET-MAD and D3(BJ) (153 atoms): 988 s on 16 vCPUs (AMD EPYC).", "rev-vdW-DF2 single point in our DFT code, with a search for lower electronic states, 2 runs (108 to 153 atoms): 95 to 104 s each on 16 vCPUs (AMD EPYC).", "RPBE single point in our DFT code, with a search for lower electronic states, 2 runs (108 to 153 atoms): 60 to 65 s each on 16 vCPUs (AMD EPYC).", "HSE06-D3(BJ) single point in our DFT code, with a search for lower electronic states, 2 runs (108 to 153 atoms): 19 to 35 s each on one H100.", "ωB97M-V single point in our DFT code, with a search for lower electronic states, 2 runs (108 to 153 atoms): 50 to 55 s each on one H100.", "rev-vdW-DF2 single point of a molecule in our DFT code, with a search for lower electronic states (45 atoms): 37 s on 16 vCPUs (AMD EPYC).", "RPBE single point of a molecule in our DFT code, with a search for lower electronic states (45 atoms): 30 s on 16 vCPUs (AMD EPYC).", "HSE06-D3(BJ) single point of a molecule in our DFT code, with a search for lower electronic states (45 atoms): 26 s on one H200.", "ωB97M-V single point of a molecule in our DFT code, with a search for lower electronic states (45 atoms): 27 s on one H200.", "rev-vdW-DF2 single points on 2 structures in our DFT code, with a search for lower electronic states (153 atoms): 171 s on 16 vCPUs (AMD EPYC).", "RPBE single points on 2 structures in our DFT code, with a search for lower electronic states (153 atoms): 128 s on 16 vCPUs (AMD EPYC).", "HSE06-D3(BJ) single points on 2 structures in our DFT code, with a search for lower electronic states (153 atoms): 55 s on one H100.", "ωB97M-V single points on 2 structures in our DFT code, with a search for lower electronic states (153 atoms): 108 s on one H100.", "r²SCAN+rVV10 force constants by finite differences in our DFT code, 4 runs (45 to 153 atoms): 291 to 3,948 s each on 16 vCPUs (AMD EPYC, Intel Xeon)."]}